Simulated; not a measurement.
{"formula": "Cu2O3", "space_group": "Fdd2", "property": "point defect", "of": {"defect": "interstitial H"}, "method": {"name": "r²SCAN supercell at one k-point, searched from several starting structures in PBEsol, corrected for its size, and set against HSE06's band edges", "program": "VASP 6.6.1, with our DFT code for the band edges and the permittivity, and pydefect 0.10.1 for the correction", "known_error": "Hydrogen's levels were 0.07 eV from measured ones on average in eight semiconductors; formation energies were 0.5 eV off for Schottky and Frenkel pairs, nearly all in halides, and a like calculation of neutral oxygen vacancies was 0.8 eV off."}, "notes": ["Only its likeliest places were calculated, so a lower one may have been missed. Only the nearest neighbours are listed, so longer bonds may be left out."], "caution": "Some of these results are doubtful; see the notes after them.", "values": {"host_band_gap_eV": 1.54, "stable_charges": [1, 0], "further_charges_may_be_stable": true, "transition_levels": [{"charges": "+1/0", "above_valence_band_eV": null, "below_conduction_band_eV": null}], "formation_energy_with_fermi_level_at_valence_band_top_eV": {"+1": -1.03, "0": null}, "formation_energy_with_fermi_level_in_mid_gap_eV": -0.26, "growth_for_these_energies": {"chemical_potentials_from_elements_at_0_K_eV": {"H": -1.57}, "in_equilibrium_with": ["the phases into which the crystal would decompose, in its place", "solid H₂O from the Materials Project"]}}, "structure": {"cell": {"a": 9.577, "b": 11.875, "c": 3.446}, "sites": [["Cu", "16b", 0.1165, 0.2031, 0], ["O", "8a", 0, 0, 0.0763], ["O", "16b", 0.018, 0.3318, 0.1223]], "relaxed_in": "r²SCAN", "starting_structure": "a calculated one from the Alexandria database"}, "ground_state": {"method": "r²SCAN", "program": "our DFT code", "energy_above_hull_meV_per_atom": 73, "magnetic_order": "none"}, "notes_on_the_results": {"notes": ["Charges from +1 to −1 were calculated, in a supercell of 80 atoms whose images lie 9.6 Å apart. There, at one mean-value k-point, away from Γ, VASP relaxed twelve defect structures with PBEsol, and then, with r²SCAN, the best at each charge that the defect held. A relaxation stops, often at its first step in the second functional, once it is predicted to gain under 4 meV more in the first or 8 meV in the second, and that gain is counted. One that runs out of steps may have up to 50 meV left. The size correction (after Kumagai and Oba) uses a static permittivity of 11.3 to 17.8 by axis, from our DFT code's perturbation theory with r²SCAN. That functional gives this crystal a direct gap of only 0.42 eV, so the permittivity is a rough one, from a coarse k-mesh that avoids the points of high symmetry.", "Aligned by the mean electrostatic potential, HSE06's valence-band top lies 0.88 eV below r²SCAN's, and its conduction-band bottom 0.31 eV above r²SCAN's, whose gap is 0.36 eV with the supercell's settings. Unless it is said below, a deep level stays put while those edges move, so its depth changes by that edge's shift.", "The level (+1/0) isn't settled: at a charge of 0, not every starting structure settled in the search for a distortion that traps its electron. It isn't known whether the defect can turn negative.", "At a charge of +1, it has 1 O at 1.01 Å.", "By these energies the crystal can't form from O₂ at 1000 K and 1 bar (−1.10 eV for O), so, of the growths that its competing phases allow, the one that needs the least of that gas is taken, whether or not it is the best. These energies put the crystal 71 meV per atom above its competing phases of other formulas, so it is taken as level with them, which narrows the chemical potentials' range or fixes them. From H₂ gas at 1000 K and 1 bar, whatever else that would form, H⁺ costs −1.89 eV with the Fermi level at the valence-band top.", "These further numbers aren't settled. With a calculated band mass of 1.1 free-electron masses, a hydrogen-like model would bind the electron at a charge of 0 by roughly 0.067 eV.", "These numbers aren't settled, and are only for information. With the Fermi level at the valence-band top, the formation energy came out at 0.45 eV or less at a charge of 0. A bound isn't a run's energy, but that of the next charge with a weakly bound carrier added.", "Steam and hydrogen's other gaseous compounds are counted only as solids at 0 K, so in a crystal that hydrogen reduces easily the true formation energy is higher. With the Fermi level less than 1.03 eV above the valence-band top its energy is below zero, so it would form until it had pushed the Fermi level back. No growth is in equilibrium with so unstable a crystal. Its own atoms' chemical potentials are on average 0.07 eV higher than those that are used, and one element's may be many times that, which would shift the formation energies, but not the levels.", "The remaining notes are on the crystal's structure and ground state.", "In r²SCAN, a gap as narrow as this crystal's is often half the real one, or less."]}, "run_times": {"this_property": ["Our DFT code, r²SCAN single point (10 atoms, 160 k-points): 12 s on 4 vCPUs (Intel Xeon).", "Our DFT code, HSE06 single point with band energies (10 atoms, 192 k-points, bands at 3 k-points): 3.2 min on 16 vCPUs (Intel Xeon).", "Our DFT code, r²SCAN single point with band energies (10 atoms, 192 k-points, bands at 4 k-points): 13 s on 4 vCPUs (Intel Xeon).", "Our DFT code, r²SCAN DFPT permittivity and Born charges with their ground state (10 atoms, 81 k-points): 12 min on 4 vCPUs (Intel Xeon).", "Our DFT code, r²SCAN DFPT Γ-point phonons with their ground state (10 atoms, 81 k-points): 15 min on 16 vCPUs (AMD EPYC).", "pydefect, finite-size charge corrections, 12 runs: 2 to 3 s each on 4 vCPUs (Intel Xeon), summing to 27 s.", "Its runs, timed or not, include those on the perfect crystal, and any on an element, but not those behind its hull of competing phases."]}}